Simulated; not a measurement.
{"formula": "Ag2MgSnS4", "space_group": "P-42m", "property": "point defect", "of": {"defect": "Sn vacancy"}, "method": {"name": "HSE06 supercell at one k-point, with the atoms held where r²SCAN left them after a search in PBEsol, and corrected for its size", "program": "VASP 6.6.1, with our DFT code for the band gap and the permittivities, and pydefect 0.10.1 for the correction"}, "notes": ["Charges from +4 to −4 were calculated, in a supercell of 48 atoms whose images lie 10.0 Å apart. There, at one mean-value k-point, away from Γ, VASP relaxed 59 defect structures with PBEsol, and then, with r²SCAN, the best at each charge that the defect held. A relaxation stops, often at its first step in the second functional, once it is predicted to gain under 4 meV more in the first or 8 meV in the second, and that gain is counted. One that runs out of steps may have up to 50 meV left. The size correction (after Kumagai and Oba) uses a static permittivity of 8.3 to 8.6 by axis.", "Only the nearest neighbours are listed, so longer bonds may be left out.", "The remaining notes are on the crystal's structure and ground state.", "r²SCAN puts Cu's and Ag's filled d levels too high, so such a compound's gap is typically 0.6 to 1.1 eV too narrow, and can close."], "caution": "Some of these results are doubtful; see the notes after them.", "values": {"host_band_gap_eV": 1.59, "stable_charges": [2, 0], "further_charges_may_be_stable": true, "transition_levels": [{"charges": "+2/0", "above_valence_band_eV": 0.96, "below_conduction_band_eV": 0.64}]}, "structure": {"cell": {"a": 5.65, "c": 5.98}, "sites": [["Ag", "2e", 0.5, 0, 0], ["Mg", "1b", 0.5, 0.5, 0.5], ["Sn", "1c", 0, 0, 0.5], ["S", "4n", 0.2471, 0.2471, 0.2653]], "relaxed_in": "r²SCAN", "starting_structure": "a calculated one, made by putting other elements into a structure from the Materials Project or the Crystallography Open Database and relaxing it with the learned potential PET-OMat"}, "ground_state": {"method": "r²SCAN", "program": "our DFT code", "energy_above_hull_meV_per_atom": 22, "magnetic_order": "none"}, "notes_on_the_results": {"notes": ["VASP then ran HSE06 on six of the defect's structures and on the perfect cell, with the atoms held. Those are the states that were stable in r²SCAN or might become so, and the hybrid hasn't tested any other charge. The valence-band top is the perfect cell's highest level, moved by r²SCAN's step from its k-point to the true top, and the gap of 1.6 eV is HSE06's by our DFT code. These values leave out spin–orbit coupling, which narrows the ground state's gap by 0.02 eV.", "As the Fermi level rises through the gap, the defect's charge goes from +2 to 0. (+2/0) lies 0.96 eV above the valence-band top and 0.64 eV below the conduction-band bottom. It takes more than one electron at once, but there the charge +1 lies 0.06 eV higher, so near that a negative U isn't shown. No negative state was found to be stable in the gap (though the crossing (0/−2) lies only 0.07 eV inside the conduction band).", "Counting from the valence-band top, the study from r²SCAN's energies, in the same gap, has (+2/+1) at 0.67 eV; (+1/0) at 0.91 eV; (0/−2) at 1.55 eV.", "At a charge of 0, one S atom nearby moves 2.2 Å, into the empty site, and then has 2 S at 2.10 Å. At a charge of +2, one S atom nearby moves 2.2 Å, into the empty site, and then has 2 S at 2.00 to 2.10 Å, while one other S atom moves 2.1 Å towards the site, and 4 atoms have between them formed 3 S–S bonds of 2.00 to 2.10 Å.", "At a charge of −2 at least one starting structure didn't settle, or rearranged the whole cell, and is left out. At a charge of −2 or above, the vacancy's holes can bond the anions around it in many ways. So further starting structures brought those anions together, or moved one towards the empty site. The most promising new structures, if any, were also relaxed in r²SCAN, and count where it finds them clearly lower. A still lower one isn't ruled out.", "The remaining notes are on the crystal's structure and ground state.", "Another structure of this formula, one from Alexandria in space group I-4, lies 17 meV per atom below the crystal."], "on_the_method": {"known_error": "This sort of defect wasn't checked systematically, but donors' levels deeper than 0.1 eV were 0.3 eV from measured ones on average, and anion vacancies' 0.5 eV."}}, "run_times": {"this_property": ["Our DFT code, r²SCAN single point (8 atoms, 48 k-points): 9 s on 4 vCPUs (Intel Xeon).", "Our DFT code, HSE06 single point with band energies (8 atoms, 5×5×5 k-mesh, bands at 3 k-points): 49 s on 16 vCPUs (AMD EPYC).", "Our DFT code, r²SCAN single point with band energies (8 atoms, 5×5×5 k-mesh, bands at 4 k-points): 13 s on 4 vCPUs (Intel Xeon).", "Our DFT code, r²SCAN DFPT Γ-point phonons, permittivity and Born charges with their ground state (8 atoms, 128 k-points, further k-points of its own for the field's response): 35 s on 16 vCPUs (AMD EPYC).", "pydefect, finite-size charge corrections, 63 runs: 1 to 3 s each on 4 vCPUs, summing to 2.4 min.", "Its runs, timed or not, include those on the perfect crystal, and the semilocal search for the defect's structures."]}}